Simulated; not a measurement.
{"formula": "SrPd2As2", "space_group": "I4/mmm", "property": "band gap", "method": {"name": "HSE06, without phonons or spin–orbit coupling", "program": "dft", "known_error": "In our tests HSE06 closed several narrow gaps, of up to 0.3 eV, and an optical one of 0.75 eV. A zero can also be false where the real crystal has a lower symmetry."}, "structure": {"cell": {"a": 4.395, "c": 10.291}, "sites": [["Sr", "2a", 0, 0, 0], ["Pd", "4d", 0, 0.5, 0.25], ["As", "4e", 0, 0, 0.3766]], "relaxed_in": "r²SCAN", "starting_structure": "a calculated one from the Materials Project"}, "values": {"band_gap_eV": 0.0}, "measured": ["Measured: band gap 0 eV (a metal, no gap)."], "ground_state": {"method": "r²SCAN", "program": "dft", "energy_above_hull_meV_per_atom": 1, "band_gap_eV": 0.0, "magnetic_order": "none"}, "run_times": {"this_property": ["HSE06 single point with band energies (5 atoms, 147 k-points, bands at 4 k-points): 66 s on 16 vCPUs (Intel Xeon)."]}}